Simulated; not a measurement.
{"formula": "K2NiO2", "space_group": "I4/mmm", "property": "lattice thermal conductivity", "of": {"temperature_K": 600}, "method": {"name": "the phonons' Boltzmann equation with three-phonon, four-phonon and isotope scattering but none by spins, and wave-like tunnelling between branches, on forces from r²SCAN+U", "program": "The DFT code, phono3py 4.13 and FourPhonon 1.3, with our own scripts for the force constants", "known_error": "In our tests near 300 K, some in PBEsol, crystals that were too anharmonic for this method or had imaginary modes came out at 0.3 to 4 times the measured value."}, "notes": ["Wavevectors q are in the reciprocal axes of the conventional cell.", "The remaining notes are on the crystal's structure and ground state.", "In our tests on oxides, the gap in r²SCAN with a U missed measured ones by 0.5 eV on average, and was about as often too wide as too narrow.", "r²SCAN+U can choose the wrong magnetic order, or give one to a crystal that really has none."], "caution": "Some of these results are doubtful; see the notes after them.", "values": {"conductivity_W_per_m_K": null}, "structure": {"cell": {"a": 3.913, "c": 12.846}, "sites": [["K", "4e", 0, 0, 0.3431], ["Ni", "2a", 0, 0, 0], ["O", "4e", 0, 0, 0.1321]], "relaxed_in": "r²SCAN+U (U = 2.4 eV on Ni)", "starting_structure": "a measured one from the Crystallography Open Database"}, "ground_state": {"method": "r²SCAN+U", "program": "dft", "energy_above_hull_meV_per_atom": 0, "magnetic_order": "antiferromagnetic"}, "notes_on_the_results": {"notes": ["The conductivity isn't settled, since in displacements as large as thermal motion's at 600 K the cubic forces are 38.1% of the harmonic ones, and we trust force constants of the lattice at rest only up to 30%. The fitted force constants give no imaginary phonon.", "Its phonons' widths are on average 11.4% of their frequencies, where we trust this perturbation theory only up to 8%. Without four-phonon scattering, whose calculated rates are unsure once they are so high, the mean width would be 4.4%. The solution itself came to 1.78 W/(m K), as a mean over directions. That and the figures below may be far off, and count as no values. In our tests, crystals that were too anharmonic mostly came out at 0.4 to 0.9 times their measured conductivities, but CuI at 4 times. The force constants were fitted to the forces in 62 randomly displaced supercells, with Born charges found by perturbation theory with PBEsol+U, on the crystal as relaxed in that, with a U of 6.2 eV on Ni.", "By direction, the solution came to 1.49 W/(m K) in the plane of a and b, and 2.35 along c.", "The forces are those of the antiferromagnetic state that was calculated, at 0 K. Its spins then have less symmetry than the crystal, so the fit averages the force constants over their domains, and misses the harmonic forces by 0.6%. Heat that the spins carry is left out, and so is their scattering of phonons. That scattering would lower the lattice's part, above all where the spins are disordered. In our test at 300 K, MnF₂, MnO and MnTe, and NiO and Fe₂O₃ with a U, came out at 0.7 to 1.4 times their measured conductivities, but Cr₂O₃ at 3.4 times.", "The heat capacity is 2.01 MJ/(m³ K). In displacements as large as classical thermal motion's, the cubic forces are 38% of the harmonic ones. The strongest bonds set that figure, which says little of a loosely held atom. Over all the modes, most of which carry little heat, the phonons' widths are on average 11.4% of their frequencies, and would be 4.4% without four-phonon scattering. Four-phonon collisions make 30% of the scattering of those that carry the heat.", "Half of the heat is carried by phonons below 63 cm⁻¹, and nine tenths below 119, in a spectrum that reaches 891 and whose widest gap runs from 299 to 705. Half is carried by free paths of over 5.4 nm, in modes that hold 3.3% of the heat capacity. Half is carried by phonons that are faster than 2.1 km/s, and half by those that live longer than 2.5 ps. These medians follow whichever modes still carry the heat, so more scattering can raise them.", "By frequency, in steps of 20 cm⁻¹ from zero, the shares of the heat are 13, 18, 15, 22, 14, 8 and 5%, with 5% above 140. By branch, counted from the lowest at each wavevector, the first 6 carry 39, 22, 21, 4, 6 and 2%, and the other 9 together 5%.", "These are the 8 modes with the largest shares of the heat on this mesh of 2,890 wavevectors, each with its number of equivalent wavevectors, its frequency, speed and lifetime, and their joint share: branch 1 at q = (1/17, 1/17, 0), ×4, 14 cm⁻¹, 1.9 km/s, 140 ps, 3.3%; branch 3 at q = (1/17, 0, 0), ×4, 20 cm⁻¹, 4.0 km/s, 24 ps, 2.7%; branch 1 at q = (1/17, 0, 0), ×4, 10 cm⁻¹, 2.0 km/s, 83 ps, 2.4%; branch 1 at q = (1/17, 1/17, 1/5), ×8, 18 cm⁻¹, 2.1 km/s, 42 ps, 2.0%; branch 3 at q = (1/17, 0, 1/5), ×8, 33 cm⁻¹, 4.9 km/s, 6.3 ps, 1.9%; branch 2 at q = (0, 0, 1/5), ×2, 11 cm⁻¹, 2.1 km/s, 67 ps, 1.1%; branch 1 at q = (0, 0, 1/5), ×2, 11 cm⁻¹, 2.1 km/s, 67 ps, 1.1%; branch 2 at q = (1/17, 0, 1/5), ×8, 19 cm⁻¹, 2.7 km/s, 12 ps, 1.0%. The modes nearest Γ also stand for the longer waves that the mesh misses, so their shares, and those of the lowest frequencies, depend on the mesh. The four-phonon rates are sampled at random, so the lifetime and share of a mode that is scattered mostly that way can be far off.", "It would be 49% higher without four-phonon scattering, the same with one isotope of each element, and the same by relaxation times. Tunnelling between modes gives 16% of it, or 0.29 W/(m K), which is left out of the shares of the heat above. Our own correction for the longest sound waves, which phono3py's mesh samples poorly, gives 6% of the conductivity. In grains of 100 nm, whose walls scatter every phonon, it is 1.55 W/(m K), or 87% as much. That includes 0.29 W/(m K) of tunnelling, which was calculated again with the walls' scattering added to the modes' widths. Of the heat in those grains, tunnelling aside, half is carried below 70 cm⁻¹ and nine tenths below 124, and the lowest three branches carry 79%. With tunnelling, the conductivity within such a grain is 1.25 W/(m K) along a, 1.25 along b and 2.14 along c. Tunnelling isn't calculated again for the mean values without four-phonon scattering and with one isotope of each element, but is held at 0.29 W/(m K).", "By the fitted force constants, the lowest optical mode at Γ is 87 cm⁻¹, moving the atoms mostly perpendicular to c, with 66% of its kinetic energy on K and 34% on O; and the lowest mode of the waves that double the cell, at the zone-boundary point q = (0, 0, 1), is 52 cm⁻¹, moving the atoms mostly perpendicular to c, with 44% of its kinetic energy on Ni, 37% on K and 19% on O. A mode can be low because its atoms are heavy, so these shares needn't show which atom is held most loosely.", "At 600 K its phonons are strongly damped. Heat then also shifts their frequencies, which is left out, and can change the value by a third or more.", "A separate calculation of its harmonic spectrum, by frozen waves, found no imaginary mode at its own wavevectors.", "The remaining notes are on the crystal's structure and ground state.", "The lowest calculated mixture of competing phases rests on the fitted energy of Ni, with which that metal's compounds are usually off by 0.1 eV for each of its atoms, and seldom by over 0.3. Alloys and other metal-rich compounds of Ni are left out in r²SCAN+U, and one of them might lower the mixture."]}, "run_times": {"this_property": ["Drawing of randomly displaced supercells: 1 s on 4 vCPUs (AMD EPYC).", "r²SCAN+U single point, 37 runs (spin-polarised): from 41 s (30 atoms, 6 k-points) to 4.5 min (50 atoms, 6 k-points) on 4 vCPUs, summing to 60 min.", "r²SCAN+U single point, 29 runs (spin-polarised): from 13 s (30 atoms, 2×2×2 k-mesh) to 65 s (40 atoms, 2×2×2 k-mesh) on 16 vCPUs, summing to 18 min.", "PBEsol+U single point, 2 runs (10 atoms, spin-polarised): 5 s (48 k-points) and 15 s (200 k-points) on 4 vCPUs (Intel Xeon).", "PBEsol+U relaxation (10 atoms, 48 k-points, spin-polarised, 5 steps): 8 s on 4 vCPUs (Intel Xeon 6975P-C).", "PBEsol+U single point with band energies, 2 runs (10 atoms, 200 k-points, spin-polarised): 18 s (bands at 12 k-points) and 21 s (bands at 63 k-points) on 4 vCPUs (Intel Xeon).", "PBEsol+U DFPT permittivity and Born charges with their ground state (10 atoms, 96 k-points, 384-point k-mesh for the field's response in a reduced basis, 640-point k-mesh for the sum of the electric susceptibility, spin-polarised): 2.5 min on 16 vCPUs (AMD EPYC).", "phono3py and FourPhonon, phonon Boltzmann transport with three-phonon scattering and randomly sampled four-phonon processes, after a fit of force constants to given forces (5 atoms, 2,890 three-phonon q-points): 3.1 min on 16 vCPUs (AMD EPYC).", "Together these used 10 vCPU-hours."]}}